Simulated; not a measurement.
{"material": "ScGa3", "structure_type": "space group Pm-3m", "space_group": "Pm-3m (221)", "method": "Plane-wave PAW DFT, on a perfect, fully ordered crystal. r²SCAN, PBEsol and RPBE each relaxed it at 0 K within its space group, and searched its primitive cell for a lower electronic or magnetic state. Each keeps its own lattice. The main method is r²SCAN, whose lattice and moments any further method takes, with no such search. Spin–orbit coupling is left out unless it's named. Each film or square line is a flawless single crystal at 295 K, with the bulk's bands, and with walls that are assumed to scatter every electron diffusely. Grain boundaries, liners, surface states and confinement are left out, so the narrowest widths only show that model's limit. It's solved in the relaxation-time approximation, in which each state takes the transport time of the nearest patch of the Fermi surface in the bulk's full Boltzmann solution for scattering by phonons. A mean is over 192 evenly spread orientations, as for long grains in series.", "lab_check": "This model passed its lab check on elemental metals' films. With diffuse faces the main method differed from 16 measured rises in resistivity of thin single-crystal films, of 6 elemental metals and nearly all from one laboratory, by 39% on average (12 too low), where our limit for passing is 50%, and gave about half of the one magnet's. It differed from 12 less certain values by a factor of 1.5 on average. An earlier study of this model missed a stricter limit on more films. Lines are unchecked. No compound has a firm check.", "conventional_cell_by_method": {"r²SCAN": {"a_A": 4.0733}, "PBEsol": {"a_A": 4.0476}, "RPBE": {"a_A": 4.1678}}, "primitive_cell_in_r²SCAN": {"vectors_A": [[4.0733, 0.0, 0.0], [0.0, 4.0733, 0.0], [0.0, 0.0, 4.0733]], "fractional_sites": [["Sc", 0.0, 0.0, 0.0], ["Ga", 0.0, 0.5, 0.5], ["Ga", 0.5, 0.0, 0.5], ["Ga", 0.5, 0.5, 0.0]]}, "largest_difference_from_a_fuller_solution_on_the_Cartesian_axes_at_5_to_20_nm_percent": {"r²SCAN": 0.2, "PBEsol": 0.2, "RPBE": 0.3}, "widths_nm": [2, 3, 4, 5, 7, 10, 15, 20, 30, 50], "mean_resistivity_uohm_cm": {"r²SCAN": {"bulk": 12.5, "film": [33.4, 27.1, 23.7, 21.6, 19.1, 17.1, 15.5, 14.7, 13.9, 13.3], "line": [57.9, 43.1, 35.5, 30.9, 25.6, 21.6, 18.4, 16.9, 15.3, 14.2]}, "PBEsol": {"bulk": 11.8, "film": [32.3, 26.2, 22.9, 20.8, 18.3, 16.4, 14.8, 14.0, 13.3, 12.7], "line": [56.6, 42.0, 34.5, 30.0, 24.8, 20.8, 17.7, 16.2, 14.6, 13.5]}, "RPBE": {"bulk": 14.1, "film": [35.1, 28.7, 25.3, 23.2, 20.6, 18.6, 17.1, 16.3, 15.5, 14.9], "line": [59.3, 44.5, 36.9, 32.3, 27.1, 23.1, 19.9, 18.4, 16.9, 15.7]}}, "least_and_most_of_the_orientations_tried_in_r²SCAN_uohm_cm": {"film": {"5 nm": [20.0, 23.1], "10 nm": [16.4, 17.8], "20 nm": [14.4, 15.0]}, "line": {"5 nm": [28.8, 33.0], "10 nm": [20.8, 22.7], "20 nm": [16.6, 17.4]}}, "by_top_face_in_r²SCAN_uohm_cm": {"(001), with the current along [100]": {"film": {"5 nm": 21.7, "10 nm": 17.3, "20 nm": 14.9}, "line": {"5 nm": 32.7, "10 nm": 22.5, "20 nm": 17.3}}, "(001), with the current at right angles to [100]": {"film": {"5 nm": 21.7, "10 nm": 17.3, "20 nm": 14.9}, "line": {"5 nm": 32.7, "10 nm": 22.5, "20 nm": 17.3}}, "(110), with the current along [001]": {"film": {"5 nm": 23.1, "10 nm": 17.8, "20 nm": 15.0}, "line": {"5 nm": 33.0, "10 nm": 22.7, "20 nm": 17.4}}, "(110), with the current at right angles to [001]": {"film": {"5 nm": 20.6, "10 nm": 16.6, "20 nm": 14.5}, "line": {"5 nm": 28.8, "10 nm": 20.8, "20 nm": 16.6}}, "(111), with the current along [10-1]": {"film": {"5 nm": 20.1, "10 nm": 16.4, "20 nm": 14.4}, "line": {"5 nm": 28.8, "10 nm": 20.8, "20 nm": 16.6}}, "(111), with the current at right angles to [10-1]": {"film": {"5 nm": 20.1, "10 nm": 16.4, "20 nm": 14.4}, "line": {"5 nm": 30.9, "10 nm": 21.5, "20 nm": 16.8}}}, "mean_resistivity_of_a_10_nm_line": {"range_across_methods_as_percent_of_their_mean": 10.0, "over_copper's_in_the_same_functional": {"r²SCAN": 2.66, "PBEsol": 2.59, "RPBE": 2.66}}, "mean_resistivity_of_a_5_nm_line": {"range_across_methods_as_percent_of_their_mean": 7.5, "over_copper's_in_the_same_functional": {"r²SCAN": 2.13, "PBEsol": 2.09, "RPBE": 2.1}}, "run_times": ["r²SCAN relaxation of the crystal, with a search for lower electronic states, in the DFT code (4 atoms): 18 s on 32 vCPUs (AMD EPYC).", "PBEsol relaxation of the crystal, with a search for lower electronic states, in the DFT code (4 atoms): 14 s on 32 vCPUs (AMD EPYC).", "RPBE relaxation of the crystal, with a search for lower electronic states, in the DFT code (4 atoms): 41 s on 32 vCPUs (Intel Xeon).", "r²SCAN phonons and phonon-limited resistivity, in the DFT code (4 atoms): 545 s on 32 vCPUs (AMD EPYC 9755).", "PBEsol phonons and phonon-limited resistivity, in the DFT code (4 atoms): 557 s on 32 vCPUs (Intel Xeon).", "RPBE phonons and phonon-limited resistivity, in the DFT code (4 atoms): 314 s on 32 vCPUs (AMD EPYC 9755)."]}